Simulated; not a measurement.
{"formula": "Mg2Rh5GeB2", "space_group": "P4/mbm", "property": "barrier to an atom's migration", "of": {"atom": "Rh", "mechanism": "interstitial", "path": "the easiest"}, "method": {"name": "r²SCAN in a supercell, on paths from nudged elastic bands in the learned potential PET-MAD", "program": "The DFT code, with UPET 0.3.1 and ASE 3.30 for the paths", "known_error": ""}, "notes": ["The barrier is the least energy, above the lowest form of one isolated interstitial, at which the hops that were found join into an endless path. The energy to make the interstitial, its binding to other defects, and zero-point motion are left out.", "The supercell has 60 atoms and repeats every 8.7 Å, with the crystal's lattice held. The interstitial is neutral, since the crystal is a metal.", "The potential's own figures, the hops' lengths and the size corrections come from structures that the learned potential PET-MAD relaxed and DFT didn't. The potential was trained on r²SCAN.", "Each energy has its own size correction, for the strain between the defect and its periodic copies, which the potential finds in a cell of 240 atoms.", "The search follows a limited number of forms and hops, and can miss a lower path.", "Fixed settings of the search for hops, unless a run says otherwise: BFGS relaxes the defect's forms to 0.015 eV/Å or for 150 steps, whichever comes first. Each hop is first relaxed halfway along, in up to 5 of the roomiest ways past the atoms in between. Only hops that may bear on a barrier, and a few more, get a band, by one of those ways. Another way gets one only if its middle lies below that band's top, so a lower way can be missed. A band starts with 5 to 9 images between its ends, and has springs of 1 eV/Å² and the improved tangent. FIRE moves it to 0.3 eV/Å or for 25 steps, and then, with its top image climbing and looser limits for the others, to 0.04 eV/Å or for 80 steps. A band that passes a resting place is split there. A top image that hasn't settled is then moved on its own, by BFGS. A hop is given up if its ends relax to other places, if over 0.12 eV/Å is left on its top image, or if an atom jumps over 2.2 Å between images. In a larger cell BFGS relaxes each form and saddle to 0.01 eV/Å or for 110 steps, with a saddle kept from moving along its unstable mode, or along its band if none is found. It counts as lost there if its fastest atom's distance to one of its 4 nearest neighbours changes by over 0.3 Å. Any band still running 120 minutes into the search is stopped, and so is any relaxation at 180 minutes.", "Fixed settings of the denser bands in PET-MAD: up to 12 hops that still have no saddle, and may decide the easiest path or the barrier that was asked for, get such bands from two starts, and keep the lower. Those have 7 to 35 images between their ends, whatever number the run has set, and springs of 5 eV/Å². FIRE moves them whole for up to 250 steps, and only then do their top images climb, by BFGS. They are given up 220 minutes into the search, and in this potential the search's other two limits on time are 180 minutes longer than usual.", "Fixed settings of DFT's correction of a hop: it takes up to 10 quasi-Newton steps, which start from the potential's force constants and move no atom over 0.2 Å. They end once the next is predicted to change the energy by under 0.02 eV, or 0.06 after the last that is allowed, and that change is added. A saddle whose first forces reach 0.15 eV/Å (rms) is also tested by a step off it, if any step is left."], "values": {"barrier_eV": 0.23, "path_crosses_the_crystal": "along c", "hops_calculated_in_DFT": [{"between": "two like interstitial sites", "atoms_move_by_Å": [2.49, 1.95], "saddle_above_the_lowest_form_eV": 0.23}], "neighbours_of_the_atom_that_moves_farthest": {"at_the_limiting_saddle": "1 B at 2.20 Å, 3 Rh at 2.28 to 2.52 Å, 1 Ge at 2.32 Å and 2 Mg at 2.33 to 2.71 Å", "nearest_other_atom_there": "Rh at 2.93 Å", "nearest_B_there_had_they_not_moved": "2.27 Å"}, "size_correction_in_the_barrier_eV": -0.12, "by_the_learned_potential_alone": {"barrier_eV": 0.42, "energies_along_the_limiting_hop_without_size_correction_eV": [0.0, 0.2, 0.33, 0.54, 0.43, 0.16, 0.0], "limiting_hop_bows_by_Å": 0.1}}, "structure": {"cell": {"a": 9.331, "c": 2.909}, "sites": [["Mg", "4g", 0.1746, 0.6746, 0], ["Rh", "2c", 0, 0.5, 0.5], ["Rh", "8j", 0.0726, 0.2131, 0.5], ["Ge", "2a", 0, 0, 0], ["B", "4g", 0.375, 0.875, 0]], "relaxed_in": "r²SCAN", "starting_structure": "a measured one from the Crystallography Open Database"}, "ground_state": {"method": "r²SCAN", "program": "dft", "energy_above_hull_meV_per_atom": 0, "magnetic_order": "none"}, "notes_on_the_results": {"notes": ["As the potential relaxes it, without DFT, the interstitial is at (0.23, 0.07, 0.00), with 1 B at 2.18 Å, 1 Mg at 2.24 Å, 1 Ge at 2.38 Å and 4 Rh at 2.41 to 2.62 Å.", "On the potential's interstitial and saddle, r²SCAN found forces of 0.13 eV/Å (rms). Relaxing them in r²SCAN moved atoms by up to 0.06 Å. That took 1 step for the interstitial and 1 step for the saddle.", "Of 21 candidate hops, the potential has a finished band for 12. The search dropped 1 of the 21 beforehand, for lying over about 5 eV halfway or for sliding to another resting place. With no correction for the cell's size, it has the limiting hop's top at 0.54 eV. The lowest hops that this calculation left to the potential are one in which 2 atoms move together, by 2.49 and 1.95 Å, with its top at 0.90 eV; one of 2.91 Å along c, at 0.94 eV; one in which 2 atoms move together, by 3.71 and 2.49 Å, at 1.75 eV. Those with no finished band include one in which 2 atoms move, by 4.04 and 1.95 Å, whose roughly relaxed middle lies at 0.63 eV.", "Joining hops into one network in all three directions takes 1.77 eV without a size correction, by a calculation that rests partly on structures which only the potential PET-OMat relaxed.", "In the supercell the potential has 0.54 eV for the saddle that limits its own easiest path, and on the same structures, with no atom moved, a second potential, PET-OMat, has 0.39 eV."]}, "run_times": {"this_property": ["The learned potential PET-MAD, relaxations and nudged elastic bands for an interstitial's hops, then single points of the smaller cell in PET-OMat (61 atoms, at least 12 paths, minima and saddles relaxed again with 241 atoms): 2.8 h on 16 vCPUs (AMD EPYC).", "The learned potential PET-MAD, finite-difference Hessian to precondition DFT's steps, 2 runs (61 atoms): 83 to 85 s each on 4 vCPUs (AMD EPYC).", "r²SCAN single point, 2 runs (61 atoms, 5×5×5 k-mesh): 2.9 to 4.2 min each on 16 vCPUs (AMD EPYC).", "r²SCAN single point, 2 runs (61 atoms, 5×5×5 k-mesh): 2.0 to 3.7 min each on 16 vCPUs (AMD EPYC).", "Together these used 49 vCPU-hours."]}}